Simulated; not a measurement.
{"formula": "SrLaAsTe", "space_group": "R3m", "property": "relaxed structure and formation energy", "method": {"name": "r²SCAN+rVV10", "program": "dft", "known_error": "On compounds with a large volume per atom in our tests, it missed measured formation enthalpies by 0.06 eV per atom and volumes by 1.7% on average. Its competing phases and elements may have used one too. Put on one zero, their energies agreed within 0.13 meV per atom in nine of ten, but about one magnetic run in fifty ended in another state."}, "notes": ["A learned potential took the relaxation's first steps, and DFT finished it. No distortion of lower symmetry was looked for, except any that an order of spins or orbitals brings, so the crystal may be unstable against one.", "The values with spin–orbit coupling rest on a further run, with no atom moved. All the others leave it out.", "The hull is built from a list of measured and predicted phases of these elements, in the same method. Most of those were relaxed by a learned potential and then loosely by DFT, which in a few left the potential's cell as it was.", "Our list of phases has no other structure of this formula, so none was compared.", "Without spin–orbit coupling, a narrow gap in r²SCAN+rVV10 of a compound of Sb, Te, Hg or Tl can be too wide as well as too narrow.", "With spin–orbit coupling a gap in r²SCAN+rVV10 is usually too narrow, so it needn't be nearer the real one than the gap without."], "structure": {"cell": {"a": 4.511, "c": 22.513}, "sites": [["Sr", "3a", 0, 0, 0], ["La", "3a", 0, 0, 0.4833], ["As", "3a", 0, 0, 0.7485], ["Te", "3a", 0, 0, 0.241]], "relaxed_in": "r²SCAN+rVV10", "before_relaxation": {"source": "a calculated one from the Alexandria database", "space_group": "R3m", "cell": {"a": 4.534, "c": 22.629}, "sites": [["Sr", "3a", 0, 0, 0], ["La", "3a", 0, 0, 0.4833], ["As", "3a", 0, 0, 0.7489], ["Te", "3a", 0, 0, 0.2403]]}}, "values": {"formation_energy_eV_per_atom": -1.864, "energy_above_hull_meV_per_atom": 73, "cohesive_energy_eV_per_atom": 4.8, "band_gap_eV": 1.11, "gap_is_direct": false, "least_direct_gap_eV": 1.5, "density_g_per_cm3": 5.39, "volume_Å3_per_atom": 33.07, "magnetic_order": "none", "formation_energy_with_spin_orbit_eV_per_atom": -1.862, "band_gap_with_spin_orbit_eV": 0.94, "least_direct_gap_with_spin_orbit_eV": 1.43, "dimensions_of_bonding": 3, "is_polar": true, "nearest_neighbours_Å": {"La–As": 3.02, "Sr–As": 3.19, "La–Te": 3.31}, "neighbours": {"Sr": "3 As at 3.19 Å and 3 Te at 3.33 Å [SrAs₃Te₃ octahedron, angles 85 to 92°]", "La": "3 As at 3.02 Å and 3 Te at 3.31 Å [LaAs₃Te₃ octahedron, angles 86 to 97°]", "As": "3 La at 3.02 Å and 3 Sr at 3.19 Å", "Te": "3 La at 3.31 Å and 3 Sr at 3.33 Å"}, "lowest_mixture_of_other_formulas": [{"formula": "LaAs", "space_group": "Fm-3m", "share_of_atoms": 0.5, "formation_energy_eV_per_atom": -1.834, "structure_is_from": "the Materials Project"}, {"formula": "SrTe", "space_group": "Fm-3m", "share_of_atoms": 0.5, "formation_energy_eV_per_atom": -2.04, "structure_is_from": "the Materials Project"}], "energy_above_that_mixture_meV_per_atom": 73}, "notes_on_the_results": {"notes": ["Through its 3 As and 3 Te, Sr shares edges with 6 Sr and 6 La, and corners with 6 La. Through its 3 As and 3 Te, La shares edges with 6 Sr and 6 La, and corners with 6 Sr.", "The formation energy is relative to fcc Sr (ferromagnetic in r²SCAN+rVV10, unlike the real metal; the moments lower that metal by about 8 meV per Sr atom), double hcp La, grey As and trigonal Te.", "No moments survive from a start with parallel spins.", "The band gap is indirect, from Γ to the zone-boundary point k = (0, 0.5, 1). The least direct gap lies at the zone-boundary point k = (0, 0.5, 1). Here k is in the reciprocal axes of the conventional cell."]}, "run_times": {"relaxation_and_ground_state": ["The learned potential PET-MAD, first guess at the structure, which DFT may not use (4 atoms): 14 s on 4 vCPUs (AMD EPYC).", "r²SCAN+rVV10 single point, 3 runs (4 atoms): from 6 s (49 k-points) to 9 s (64 k-points, spin-polarised) on 4 vCPUs (AMD EPYC), summing to 23 s.", "r²SCAN+rVV10 relaxation (4 atoms, 64 k-points, 5 steps): 10 s on 4 vCPUs (AMD EPYC).", "r²SCAN+rVV10 single point with band energies, 2 runs (4 atoms, 64 k-points): 6 s (bands at 8 k-points) and 18 s (bands at 68 k-points) on 4 vCPUs (AMD EPYC).", "r²SCAN+rVV10+SOC single point with band energies (4 atoms, 49 k-points, bands at 10 k-points): 11 s on 4 vCPUs (AMD EPYC).", "r²SCAN+rVV10+SOC single point with band energies (4 atoms, 49 k-points, with a search for the band edges over many further k-points): 10 s on 16 vCPUs (AMD EPYC).", "Together these used 8.1 vCPU-minutes."]}}